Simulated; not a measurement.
{"formula": "Ta3VO8", "space_group": "Cm", "property": "vacancy", "of": {"defect": "O vacancy", "charge": 0}, "method": {"name": "r²SCAN+U (U = 1 eV on V) supercell, relaxed in a fixed cell", "program": "dft", "known_error": ""}, "notes": ["An element's sites are numbered in the order in which the structure lists them.", "The values leave out spin–orbit coupling.", "The remaining notes are on the crystal's structure and ground state.", "r²SCAN+U can choose the wrong magnetic order, or give one to a crystal that really has none."], "caution": "The crystal's structure or ground state is in some doubt; see the notes after the results.", "structure": {"cell": {"a": 12.37, "b": 4.004, "c": 6.695, "beta": 106.72}, "sites": [["Ta", "2a", 0, 0, 0], ["Ta", "2a", 0.1054, 0, 0.5918], ["Ta", "2a", 0.3169, 0, 0.0196], ["V", "2a", 0.4146, 0, 0.6052], ["O", "2a", 0.0642, 0, 0.2916], ["O", "2a", 0.1494, 0, 0.9386], ["O", "2a", 0.2625, 0, 0.673], ["O", "2a", 0.3531, 0, 0.2974], ["O", "2a", 0.4785, 0, 0.9572], ["O", "2a", 0.586, 0, 0.5971], ["O", "2a", 0.8287, 0, 0.9802], ["O", "2a", 0.9556, 0, 0.669]], "relaxed_in": "r²SCAN+U (U = 1 eV on V)", "starting_structure": "a calculated one from the Alexandria database"}, "values": {"formation_energy_with_its_atom_put_in_its_element_eV": null, "element_as": null, "change_of_net_moment_muB": null}, "ground_state": {"method": "r²SCAN+U", "program": "dft", "energy_above_hull_meV_per_atom": 95, "magnetic_order": "antiferromagnetic"}, "notes_on_the_results": {"notes": ["Its energy isn't settled. The crystal itself has a lower form, into which the defect lets it relax. With the atom put back, the supercell of 96 atoms relaxes to 11 meV per atom under the crystal, or 1.02 eV in all. There O has moved furthest, by 0.17 Å, and to within 0.1 Å the space group is P1. In a supercell of 96 atoms that repeats every 10.5 Å, the calculation gave 5.51 eV for the vacancy on O7, against O₂'s fitted energy. The vacancy is set against the supercell relaxed without it, which lies 1.02 eV under the undistorted crystal. A lone vacancy's energy in this crystal may be very different, so nothing here counts as a value. A learned potential (PET-OMat) finds the crystal itself ready to distort, as DFT does, so DFT started from the undistorted crystal. Other minima weren't looked for, and one may be lower.", "The remaining notes are on the crystal's structure and ground state.", "The crystal comes out as a metal with its U, which suits insulators: a U favours moments, and an order of charges or orbitals that would open a gap can be missed."]}, "run_times": {"this_property": ["The learned potential PET-OMat, relaxations of a supercell with a vacancy (95 atoms, 8 defect positions): 2.1 min on 16 vCPUs (AMD EPYC).", "r²SCAN+U relaxation in a fixed cell, 9 runs (12 k-points, spin-polarised): from 4.0 min (96 atoms, 10 steps) to 7.8 min (95 atoms, 17 steps) on 16 vCPUs (AMD EPYC), summing to 55 min.", "r²SCAN+U single point, 2 runs (24 atoms, spin-polarised): 17 s (48 k-points) and 2.4 min (576 k-points) on 16 vCPUs (AMD EPYC).", "r²SCAN+U single point, 3 runs (144 k-points, spin-polarised): from 11 min (96 atoms) to 12 min (95 atoms) on 32 vCPUs (AMD EPYC), summing to 35 min.", "Together these used 34 vCPU-hours.", "Its runs, timed or not, include those on the perfect crystal, but not any shared ones behind its element's energy."]}}